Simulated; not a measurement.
{"subject": "A step of wet etching: the Si–O bond of Si(OSiH₃)F₂–OSiH₃, attacked in water by OH⁻, with 3 further water molecules", "context": "The cluster is a free molecule that stands for one site of SiO₂, with no lattice to hold it. The etchant is met in TMAH, KOH and ammonia baths. Clusters and etchants are crossed systematically, so this needn't be a workable etch, and one step's rate isn't a film's etch rate.", "cluster_smiles": "F[Si:1](F)(O[SiH3])[O:2][SiH3]", "etchant_smiles": "[OH-:3]", "numbered_atoms": "1 is the centre, 2 leaves it, and 3 or an atom like it attacks. Protons on N, O, S and halogens are free to move, so the names are of the starting forms.", "total_charge": -1, "method": {"search": "A learned potential (OrbMol-v2), with a correction for the solvent that we fitted to DFT, searched at random for the complexes, intermediates and saddles, with protons passing directly or by way of the other molecules. It kept only paths on which the named etchant breaks the named bond, though a water may bind the centre too, and which leave the cluster's other bonds whole. So an attack by another of the molecules, on another bond or on a capping group may be faster. Most of that search ran on a quicker network that we taught to copy the potential, which then refined the lowest. All structures are closed shells, so no path by way of radicals, or of the solid's own electrons and holes, was searched.", "structures_and_vibrations": "B3LYP-D4 in PySCF, in a C-PCM continuum of water with SMD's radii (but at least 2 Å for metals), then converged the lowest candidates, followed each saddle downhill to both its ends by relaxations in short steps, and gave the vibrations, by differences of its forces. Its basis is def2-SVP on H to F, and def2-TZVP on heavier atoms without the main groups' f functions, with diffuse functions on N, chalcogens and halogens. Every structure, vibration and energy here is from DFT or beyond. ", "energies": "Final energies are single points by PySCF, in the def2-TZVPD basis with density fitting, in SMD's continuum of water at 25 °C, with SMD18's radii for Br and I and at least 2 Å for each metal. Elements past Kr have def2's scalar-relativistic core potentials, and there is no other relativity, no spin–orbit coupling and no counterpoise correction. The second continuum is C-PCM, with 1.2 times the van der Waals radii (1.32 Å for H, and at least 2.4 Å for metals) and no surface tensions. The values in a vacuum are on the same structures. There most ions with two or more negative charges don't bind their last electrons, which only the basis holds in. CCSD(T) is a composite estimate of its basis limit in a vacuum, with ωB97M-V's solvation energy added: Hartree–Fock in quadruple zeta, MP2's correlation extrapolated from triple and quadruple zeta (both by PySCF), and Psi4's DLPNO-CCSD(T) less its local MP2 in triple zeta, with its normal cut-offs, but for a tight one on pairs and looser ones on triples. The bases are jun-cc-pV(n+d)Z for H, B to F and Al to Cl, cc-pwCVnZ for the d block, and aug-cc-pwCVnZ less its highest diffuse shell for the heavier p block, with core potentials from Cu on. The d block's outer cores and the heavier p block's d shells are correlated, and other cores are frozen. On 14 small reactions of ours, the local approximation was 0.014 eV (0.6% of their mean size) from canonical CCSD(T) on average, and at most 0.04 eV (3%), and bound every complex a little too weakly.", "charges_and_bond_orders": "Charges, Wiberg's bond orders (both in intrinsic atomic orbitals) and frontier levels are ωB97M-V's in SMD. Atoms are numbered by their lines in that point's own structure, and angles are in degrees.", "free_energies": "A free energy adds to each method's energy the zero-point and thermal terms of a rigid rotor and harmonic oscillator, with Grimme's free-rotor entropy for soft modes, at 1 mol/L. Each state is the lowest arrangement that was found for it, with no symmetry number or entropy of conformers, so values are for one bond. Changes of conformer and of hydrogen bonds, the moves of protons away from an intermediate's centre or within the reactants' and products' complexes, and a metal's uptake of water are all taken to be fast.", "barriers_and_rates": "The barrier is the largest rise in free energy along the path, from the separate reactants, their complex, or any intermediate that is reached before that rise's top. B3LYP-D4, with estimated thermal terms, judges which minima off the path are so reached. But where such a minimum seemed deep enough to raise the barrier, and its way in lay within about 30 kJ/mol of that top, ωB97M-V at 25 °C settles it for all methods. Every method's barrier is along the path that is lowest by ωB97M-V, which needn't be its own lowest. Rates are Eyring's, with no tunnelling or recrossing. The continuum is that of pure water at 25 °C at every temperature, which is a rough stand-in for a hot or concentrated bath, and its own entropy is counted in the energy. Bringing molecules together costs a gas's entropy here, so a barrier from the separate reactants probably grows too fast with temperature, by roughly 15 kJ/mol in 100 K, and these rates give no reliable activation energy."}, "known_errors": "These calculations missed their check against measurements, in every method. On 31 measured rates of molecules in water, ωB97M-V's barriers are 13 kJ/mol (17%) off on average, which is over a hundredfold in rate. It orders 49 of 53 clearly different pairs of molecules' rates rightly, but its differences are about as far off as the measured ones are large. Against 19 etch rates of Si, Ge and their compounds, each taken as one site's barrier, it's 27 kJ/mol (30%) off, and orders only 16 of 21 clear pairs rightly, so it doesn't predict selectivities. Its 22 activation energies are 30 kJ/mol (51%) too low on average. No molecule tested an oxidation, fluoride's attack on Si, or any bond of Si or Ge but Si–O, and nothing tested HfO₂, ZrO₂, a low-k film or any III–V compound but AlN. For Si–O bonds, ωB97M-V's barriers are 13 kJ/mol (19%) too high on average for four methylsiloxanes with H₃O⁺ and OH⁻, but 30 (30%) too low against six etch rates of silica. Water's own path also runs in such a bath, so a barrier above water's doesn't mean that this etchant slows the step. In our own tests, three new searches in place of the one, with an earlier and less thorough way of following them up, moved 102 barriers by 4 kJ/mol (6%) on average, 13 of them by over 10, and by at most 26. Converging and vibrating the structures again in a triple-zeta basis on every atom moved 21 smaller cases' barriers by 1.2 kJ/mol (1.4%) on average, and by at most 4. The forces leave out the grid's response. Adding it, on a finer grid, moved 34 structures' free energies by 0.3 kJ/mol on average (0.4% of a typical barrier), and by at most 3.", "separate_reactants": {"about": "The zero of every level is the cluster alone at 1 mol/L, and the etchant together with its waters at 1 mol/L, each in the continuum.", "cluster": {"centre": "Si2", "centre's_charge": 2.09, "centre's_neighbours": [{"atoms": "Si2–O6", "group": "O(Si), which leaves", "length_ang": 1.59, "bond_order": 0.78, "charge": -1.02, "hydrogen_bonds_accepted": 0}, {"atoms": "Si2–F1", "group": "F", "length_ang": 1.597, "bond_order": 0.64, "charge": -0.58, "hydrogen_bonds_accepted": 0, "angle_from_the_leaving_atom": 109}, {"atoms": "Si2–F3", "group": "F", "length_ang": 1.596, "bond_order": 0.64, "charge": -0.58, "hydrogen_bonds_accepted": 0, "angle_from_the_leaving_atom": 109}, {"atoms": "Si2–O4", "group": "O(Si)", "length_ang": 1.589, "bond_order": 0.78, "charge": -1.02, "hydrogen_bonds_accepted": 0, "angle_from_the_leaving_atom": 115}], "highest_filled_eV": -11.351, "lowest_empty_eV": 0.655, "imaginary_modes_counted_as_real_per_cm": ["36i"]}, "etchant_with_its_waters": {"molecules": "OH⁻ + 3 H₂O", "highest_filled_eV": -9.85}}, "mechanism": "associative: the centre takes a new group, and the bond breaks afterwards", "lowest_path_found": [{"point": "the reactants' complex", "molecules": "Si₃H₆O₂F₂ + OH⁻ + 3 H₂O", "free_energy_at_25_C_kJ_per_mol": {"ωB97M-V": 31.3, "PBE0-D3(BJ)": 37.6, "r²SCAN-D4": 30.0, "LC-ωPBE-D3(BJ)": 38.0, "CCSD(T)": 37.4, "ωB97M-V in C-PCM": 32.1}, "energy_without_thermal_terms_by_ωB97M-V_kJ_per_mol": -35.6, "centre": "Si2", "centre's_charge": 2.05, "centre's_neighbours": [{"atoms": "Si2–O6", "group": "O(Si), which leaves", "length_ang": 1.595, "bond_order": 0.77, "charge": -1.01, "hydrogen_bonds_accepted": 0}, {"atoms": "Si2–F1", "group": "F", "length_ang": 1.599, "bond_order": 0.63, "charge": -0.57, "hydrogen_bonds_accepted": 0, "angle_from_the_leaving_atom": 112}, {"atoms": "Si2–F3", "group": "F", "length_ang": 1.606, "bond_order": 0.63, "charge": -0.58, "hydrogen_bonds_accepted": 0, "angle_from_the_leaving_atom": 106}, {"atoms": "Si2–O4", "group": "O(Si)", "length_ang": 1.596, "bond_order": 0.77, "charge": -1.01, "hydrogen_bonds_accepted": 0, "angle_from_the_leaving_atom": 117}], "imaginary_modes_counted_as_real_per_cm": ["13i"]}, {"point": "saddle 1", "what": "Between the two ends of its descents, Si2–O11 forms and H23 moves from O11 to O8.", "unstable_mode_per_cm": "796i", "that_mode_mostly_changes": ["O8–H23", "O11–H23"], "free_energy_at_25_C_kJ_per_mol": {"ωB97M-V": 35.4, "PBE0-D3(BJ)": 41.4, "r²SCAN-D4": 28.7, "LC-ωPBE-D3(BJ)": 43.3, "CCSD(T)": 44.2, "ωB97M-V in C-PCM": 35.4}, "energy_without_thermal_terms_by_ωB97M-V_kJ_per_mol": -30.3, "centre": "Si2", "centre's_charge": 2.04, "centre's_neighbours": [{"atoms": "Si2–O6", "group": "O(Si), which leaves", "length_ang": 1.601, "bond_order": 0.76, "charge": -1.01, "hydrogen_bonds_accepted": 0}, {"atoms": "Si2–F1", "group": "F", "length_ang": 1.615, "bond_order": 0.61, "charge": -0.59, "hydrogen_bonds_accepted": 0, "angle_from_the_leaving_atom": 103}, {"atoms": "Si2–F3", "group": "F", "length_ang": 1.597, "bond_order": 0.64, "charge": -0.57, "hydrogen_bonds_accepted": 0, "angle_from_the_leaving_atom": 114}, {"atoms": "Si2–O4", "group": "O(Si)", "length_ang": 1.602, "bond_order": 0.76, "charge": -1.01, "hydrogen_bonds_accepted": 0, "angle_from_the_leaving_atom": 118}, {"atoms": "Si2–O11", "group": "OH₂", "length_ang": 2.683, "bond_order": 0.09, "charge": -0.84, "hydrogen_bonds_accepted": 1, "angle_from_the_leaving_atom": 79}], "other_changing_bonds": [{"atoms": "O8–H23", "length_ang": 1.244, "bond_order": 0.41}, {"atoms": "O11–H23", "length_ang": 1.189, "bond_order": 0.46}]}, {"point": "intermediate 1", "what": "an adduct", "molecules": "Si₃H₇O₃F₂⁻ + 3 H₂O", "free_energy_at_25_C_kJ_per_mol": {"ωB97M-V": -57.7, "PBE0-D3(BJ)": -46.1, "r²SCAN-D4": -53.6, "LC-ωPBE-D3(BJ)": -51.4, "CCSD(T)": -49.0, "ωB97M-V in C-PCM": -56.2}, "energy_without_thermal_terms_by_ωB97M-V_kJ_per_mol": -140.8, "centre": "Si2", "centre's_charge": 1.93, "centre's_neighbours": [{"atoms": "Si2–O6", "group": "O(Si), which leaves", "length_ang": 1.664, "bond_order": 0.68, "charge": -1.02, "hydrogen_bonds_accepted": 0}, {"atoms": "Si2–F1", "group": "F", "length_ang": 1.73, "bond_order": 0.47, "charge": -0.64, "hydrogen_bonds_accepted": 0, "angle_from_the_leaving_atom": 91}, {"atoms": "Si2–F3", "group": "F", "length_ang": 1.732, "bond_order": 0.47, "charge": -0.63, "hydrogen_bonds_accepted": 1, "angle_from_the_leaving_atom": 90}, {"atoms": "Si2–O4", "group": "O(Si)", "length_ang": 1.662, "bond_order": 0.68, "charge": -1.02, "hydrogen_bonds_accepted": 0, "angle_from_the_leaving_atom": 119}, {"atoms": "Si2–O9", "group": "OH", "length_ang": 1.683, "bond_order": 0.68, "charge": -0.88, "hydrogen_bonds_accepted": 1, "angle_from_the_leaving_atom": 120}]}, {"point": "saddle 2", "what": "Between the two ends of its descents, Si2–O6 breaks.", "unstable_mode_per_cm": "63i", "that_mode_mostly_changes": ["Si2–O6"], "free_energy_at_25_C_kJ_per_mol": {"ωB97M-V": 7.9, "PBE0-D3(BJ)": 15.6, "r²SCAN-D4": 3.3, "LC-ωPBE-D3(BJ)": 16.6, "CCSD(T)": 17.8, "ωB97M-V in C-PCM": 7.0}, "energy_without_thermal_terms_by_ωB97M-V_kJ_per_mol": -74.4, "centre": "Si2", "centre's_charge": 2.01, "centre's_neighbours": [{"atoms": "Si2–O6", "group": "O(Si), which leaves", "length_ang": 2.571, "bond_order": 0.13, "charge": -1.04, "hydrogen_bonds_accepted": 2}, {"atoms": "Si2–F1", "group": "F", "length_ang": 1.608, "bond_order": 0.62, "charge": -0.57, "hydrogen_bonds_accepted": 0, "angle_from_the_leaving_atom": 76}, {"atoms": "Si2–F3", "group": "F", "length_ang": 1.63, "bond_order": 0.59, "charge": -0.61, "hydrogen_bonds_accepted": 0, "angle_from_the_leaving_atom": 173}, {"atoms": "Si2–O4", "group": "O(Si)", "length_ang": 1.612, "bond_order": 0.74, "charge": -1.01, "hydrogen_bonds_accepted": 0, "angle_from_the_leaving_atom": 79}, {"atoms": "Si2–O10", "group": "OH", "length_ang": 1.603, "bond_order": 0.82, "charge": -0.93, "hydrogen_bonds_accepted": 0, "angle_from_the_leaving_atom": 84}]}, {"point": "the products' complex", "molecules": "Si₂H₅O₃F₂⁻ + SiH₄O + 2 H₂O", "free_energy_at_25_C_kJ_per_mol": {"ωB97M-V": -45.3, "PBE0-D3(BJ)": -34.8, "r²SCAN-D4": -42.3, "LC-ωPBE-D3(BJ)": -38.1, "CCSD(T)": -38.3, "ωB97M-V in C-PCM": -47.4}, "energy_without_thermal_terms_by_ωB97M-V_kJ_per_mol": -130.2, "centre": "Si2", "centre's_charge": 1.95, "centre's_neighbours": [{"atoms": "Si2–O6", "group": "OH(Si), which leaves", "length_ang": 3.789, "bond_order": 0, "charge": -0.91, "hydrogen_bonds_accepted": 1}, {"atoms": "Si2–F1", "group": "F", "length_ang": 1.713, "bond_order": 0.47, "charge": -0.63, "hydrogen_bonds_accepted": 0}, {"atoms": "Si2–F3", "group": "F", "length_ang": 1.721, "bond_order": 0.49, "charge": -0.66, "hydrogen_bonds_accepted": 0}, {"atoms": "Si2–O4", "group": "O(Si)", "length_ang": 1.667, "bond_order": 0.67, "charge": -1.03, "hydrogen_bonds_accepted": 0}, {"atoms": "Si2–O8", "group": "OH", "length_ang": 1.68, "bond_order": 0.68, "charge": -0.89, "hydrogen_bonds_accepted": 1}, {"atoms": "Si2–O9", "group": "OH", "length_ang": 1.685, "bond_order": 0.66, "charge": -0.87, "hydrogen_bonds_accepted": 1}]}], "barrier": {"at_25_C_kJ_per_mol": {"ωB97M-V": 65.6, "PBE0-D3(BJ)": 61.7, "r²SCAN-D4": 56.9, "LC-ωPBE-D3(BJ)": 68.1, "CCSD(T)": 66.8, "ωB97M-V in C-PCM": 63.2}, "range_over_the_methods_kJ_per_mol": 11.2, "that_range_as_percent_of_ωB97M-V's_barrier": 17, "by_ωB97M-V_it_runs": "from intermediate 1 to saddle 2", "its_parts_by_ωB97M-V_kJ_per_mol": {"energy_in_a_vacuum": 62.5, "the_continuum": 3.9, "zero_point_energy": -4.1, "thermal_enthalpy": -2.5, "minus_T_times_entropy": 5.9}, "the_same_rise_by_the_structures'_B3LYP-D4_kJ_per_mol": 58.9}, "rates": [{"celsius": 25, "barrier_by_ωB97M-V_kJ_per_mol": 65.6, "log10_of_the_rate_per_second_with_1_mol_per_L_of_etchant": {"ωB97M-V": 1.3, "PBE0-D3(BJ)": 2.0, "r²SCAN-D4": 2.8, "LC-ωPBE-D3(BJ)": 0.9, "CCSD(T)": 1.1, "ωB97M-V in C-PCM": 1.7}}, {"celsius": 80, "barrier_by_ωB97M-V_kJ_per_mol": 66.5, "log10_of_the_rate_per_second_with_1_mol_per_L_of_etchant": {"ωB97M-V": 3.0, "PBE0-D3(BJ)": 3.6, "r²SCAN-D4": 4.3, "LC-ωPBE-D3(BJ)": 2.7, "CCSD(T)": 2.9, "ωB97M-V in C-PCM": 3.4}}], "net_reaction": {"about": "That bond's reaction with the neutral reagent, between separate molecules in the continuum with no explicit water, each at 1 mol/L but for water, which is pure. Against eight measured equilibria, ωB97M-V's net reactions are 28 kJ/mol (109%) too favourable for the four in which HF replaces a borate's OH, and 6 (47%) off on average for the rest.", "smiles": "F[Si](F)(O[SiH3])O[SiH3] + O >> O[SiH3] + O[Si](F)(F)O[SiH3]", "free_energy_at_25_C_kJ_per_mol": {"ωB97M-V": 6.5, "PBE0-D3(BJ)": 7.6, "r²SCAN-D4": 5.5, "LC-ωPBE-D3(BJ)": 9.4, "CCSD(T)": 9.1, "ωB97M-V in C-PCM": 7.0}, "energy_without_thermal_terms_by_ωB97M-V_kJ_per_mol": 17.1}, "other_saddles_or_held_points": {"about": "These are the structures' own B3LYP-D4 energies, with no thermal terms, above the reactants' complex. None is on the paths above.", "list": [{"between": ["intermediate 1", "an adduct"], "is_a_saddle": true, "energy_kJ_per_mol": -51.0, "changing_bonds_ang": ["Si–O 2.45"]}, {"between": ["intermediate 1", "an adduct"], "is_a_saddle": true, "energy_kJ_per_mol": -8.8, "changing_bonds_ang": ["O–H 1.33", "O–H 1.46", "O–H 1.12", "O–H 1.06"]}, {"between": ["the products' complex", "an adduct"], "is_a_saddle": true, "energy_kJ_per_mol": -7.8, "changing_bonds_ang": ["Si–O 1.85", "O–H 1.30", "O–H 1.13"]}, {"between": ["an adduct", "an adduct"], "is_a_saddle": true, "energy_kJ_per_mol": -5.8, "changing_bonds_ang": ["O–H 1.45", "O–H 1.47", "O–H 1.05", "O–H 1.15", "O–H 1.28", "O–H 1.05"]}, {"between": ["an adduct", "an adduct"], "is_a_saddle": true, "energy_kJ_per_mol": -3.2, "changing_bonds_ang": ["O–H 1.44", "O–H 1.06", "O–H 1.24", "O–H 1.19"]}, {"between": ["the reactants' complex", "an adduct"], "is_a_saddle": true, "energy_kJ_per_mol": 8.2, "changing_bonds_ang": ["Si–O 2.34"]}]}, "starts_in_the_search": 8631, "series": ["Si–OSiH₃, with F or OSiH₃ on the centre, in which what changes is the number of OSiH₃ groups on the centre", "Si(OSiH₃)–OSiH₃, with OH or F on the centre, in which what changes is the number of F groups on the centre", "Si(OSiH₃)F₂–OSiH₃ with each etchant"], "structures_ang": {"the separate cluster": ["F 0.261 2.665 0.626", "Si -0.542 1.388 0.104", "F -1.991 1.951 -0.260", "O 0.155 0.840 -1.214", "Si 0.895 -0.224 -2.245", "O -0.681 0.331 1.283", "Si -0.407 -1.057 2.145", "H 0.279 -0.064 -3.579", "H 0.693 -1.600 -1.737", "H 2.336 0.105 -2.293", "H 0.588 -1.880 1.422", "H 0.105 -0.674 3.479", "H -1.691 -1.781 2.269"], "the reactants' complex": ["F -0.843 2.158 -0.048", "Si 0.466 1.955 -0.943", "F 0.347 3.160 -1.997", "O 0.397 0.617 -1.810", "Si 0.664 -1.019 -1.883", "O 1.805 2.232 -0.121", "Si 2.816 1.841 1.133", "O -3.187 0.210 -0.726", "O 0.446 -0.115 1.059", "O -1.985 -0.974 1.263", "O -1.863 -3.527 0.731", "H 0.762 -1.339 -3.327", "H -0.468 -1.759 -1.295", "H 1.938 -1.365 -1.217", "H 2.135 2.061 2.426", "H 3.285 0.446 1.005", "H 3.970 2.763 1.018", "H -2.777 1.085 -0.771", "H 1.016 -0.861 1.289", "H -0.509 -0.460 1.178", "H -2.390 -0.780 2.120", "H -2.732 -0.236 0.068", "H -1.921 -2.537 0.955", "H -1.375 -3.556 -0.105"], "saddle 1": ["F -3.513 -0.553 0.691", "Si -1.999 -0.303 0.185", "F -1.234 -0.293 1.588", "O -1.689 -1.590 -0.716", "Si -0.667 -2.275 -1.828", "O -2.079 1.126 -0.533", "Si -1.349 2.192 -1.571", "O 1.840 -1.353 1.123", "O 1.076 2.133 1.457", "O 2.374 0.242 3.127", "O 0.595 0.128 -0.347", "H -1.443 -3.370 -2.457", "H 0.526 -2.840 -1.166", "H -0.283 -1.292 -2.863", "H -2.440 3.036 -2.113", "H -0.385 3.045 -0.847", "H -0.689 1.472 -2.680", "H 2.197 -0.424 2.381", "H 0.873 1.474 0.743", "H 1.524 1.586 2.138", "H 1.842 -0.066 3.875", "H 2.632 -1.675 0.671", "H 1.230 -0.617 0.328", "H 1.063 0.218 -1.188"], "intermediate 1": ["F -1.432 -1.079 0.405", "Si -0.843 0.548 0.432", "F -0.268 2.181 0.391", "O -1.893 0.949 1.657", "Si -2.965 0.092 2.565", "O 0.685 0.024 0.830", "Si 1.345 -1.454 1.121", "O 0.165 -1.056 -2.761", "O -1.300 0.668 -1.183", "O 2.083 2.591 -1.056", "O 2.601 0.148 -2.314", "H -4.066 -0.462 1.740", "H -3.542 1.035 3.554", "H -2.299 -1.014 3.297", "H 0.718 -2.108 2.296", "H 1.235 -2.354 -0.053", "H 2.783 -1.233 1.413", "H 0.138 -1.924 -2.329", "H -1.132 1.542 -1.567", "H -0.428 -0.486 -2.216", "H 2.254 1.716 -1.473", "H 1.278 2.456 -0.521", "H 3.135 -0.445 -1.765", "H 1.750 -0.335 -2.464"], "saddle 2": ["F 1.119 0.528 -2.475", "Si 1.801 0.382 -1.026", "F 3.334 0.673 -1.496", "O 1.537 1.612 -0.019", "Si 0.619 2.096 1.270", "O -0.710 0.080 -0.561", "Si -1.719 1.003 -1.422", "O -0.709 -2.420 -1.571", "O -1.675 -1.058 1.563", "O 1.913 -1.116 -0.465", "O 0.754 -2.210 1.628", "H 0.387 0.978 2.208", "H -0.661 2.694 0.835", "H 1.419 3.142 1.952", "H -2.146 0.353 -2.701", "H -2.979 1.302 -0.671", "H -1.144 2.327 -1.805", "H -0.699 -1.494 -1.198", "H -1.795 -0.389 2.253", "H -1.337 -0.551 0.750", "H 0.215 -2.701 -1.511", "H 1.398 -1.476 0.316", "H -0.157 -1.821 1.725", "H 1.235 -1.934 2.422"], "the products' complex": ["F 0.694 0.217 -0.513", "Si 0.602 1.366 0.755", "F 0.436 2.498 2.040", "O 2.263 1.468 0.854", "Si 3.491 0.742 0.035", "O -1.131 -1.997 0.554", "Si -0.096 -2.787 -0.471", "O -0.226 2.389 -0.289", "O -0.202 0.198 1.667", "O -2.235 1.352 -1.939", "O -3.369 -0.843 -0.595", "H 3.447 1.056 -1.415", "H 4.758 1.275 0.595", "H 3.477 -0.731 0.214", "H -0.549 -4.200 -0.508", "H -0.154 -2.246 -1.850", "H 1.299 -2.733 0.030", "H -0.782 -1.168 0.993", "H -0.491 0.487 2.544", "H -2.616 -1.292 -0.145", "H -2.625 0.600 -1.442", "H -0.503 3.221 0.122", "H -1.524 1.699 -1.357", "H -3.963 -0.573 0.121"]}, "run_times": ["search by a learned potential (OrbMol-v2) plus a model of solvation (24 atoms): 1,095 s on 32 vCPUs (AMD EPYC).", "convergence of saddles, with the descents to their ends, by B3LYP-D4 in C-PCM water, in PySCF, 8 runs (24 atoms): 326 to 946 s each on 8 vCPUs (AMD EPYC, Intel Xeon).", "relaxation of the lowest candidates by B3LYP-D4 in C-PCM water, in PySCF, 3 runs (24 atoms): 295 to 600 s each on 8 vCPUs (AMD EPYC, Intel Xeon).", "vibrations by B3LYP-D4 in C-PCM water, in PySCF, 6 runs (13 to 24 atoms): 110 to 1,218 s each on 16 vCPUs (AMD EPYC, Intel Xeon).", "search by a learned potential (OrbMol-v2) plus a model of solvation, 2 runs (11 to 13 atoms): 125 to 298 s each on 16 vCPUs (AMD EPYC).", "relaxation of the lowest candidates by B3LYP-D4 in C-PCM water, in PySCF, 5 runs (3 to 13 atoms): 17 to 294 s each on 4 vCPUs (AMD EPYC).", "vibrations by B3LYP-D4 in C-PCM water, in PySCF, 4 runs (3 to 11 atoms): 7 to 150 s each on 4 vCPUs (AMD EPYC, Intel Xeon).", "search by a learned potential (OrbMol-v2) plus a model of solvation, 3 runs (3 to 10 atoms): 10 to 237 s each on 4 vCPUs (AMD EPYC, Intel Xeon).", "def2-TZVPD single points in PySCF, in four functionals in SMD water, and in ωB97M-V also in C-PCM and a vacuum, 10 runs (3 to 24 atoms): 18 to 832 s each on 4 vCPUs (AMD EPYC, Intel Xeon)."]}